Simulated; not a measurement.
{"formula": "SmB3O6", "space_group": "C2/c", "property": "Seebeck coefficient against doping and temperature", "of": {"carriers": "holes"}, "method": {"name": "Boltzmann equation at a constant relaxation time, on HSE06's bands without spin–orbit coupling, as our own script fitted them to its levels and r²SCAN's", "program": "Our DFT code and BoltzTraP2 26.3.1", "known_error": "In our only tests with gaps over 1 eV in r²SCAN, on three oxides and TiCoSb, whose gaps reach 2.2 eV, it fell short of all 14 measured coefficients, typically by a third. Those tests were with spin–orbit coupling."}, "notes": ["BoltzTraP2 interpolated the bands from 306 k-points that symmetry leaves distinct, and misses further points near the edges by about 1 meV.", "Each mass is that of one parabolic band with as many holes and the same conductivity or Seebeck coefficient.", "The values without an axis are for grains of all orientations side by side. In so low a symmetry the axes are the conductivity's principal ones, which are found anew at each doping and temperature.", "While one sign of carrier conducts, the coefficient depends on how the relaxation time changes with energy, and not on its length. The second set of values has scattering in proportion to the density of states, which in doped crystals missed measurements by more, nearly always falling short, and sometimes had the wrong sign.", "Doping only moves the Fermi level in the static crystal's bands, which is crude at 10²¹ per cm³. Phonon drag and polarons are left out, and whether the crystal can be so doped or so heated isn't calculated.", "The remaining notes are on the crystal's structure and ground state.", "A real form can lie above another if it is made at high pressure or temperature. DFT can also misrank two forms, as r²SCAN puts rutile above anatase, and hcp Co above bcc.", "Sm is calculated as trivalent, with its 4f electrons held in the core, so their moment and levels are left out. Its PAW file is pslibrary's, regenerated with an added f projector that was set by agreement with VASP.", "Sm's empty 4f level may really lie below the conduction band, and narrow the gap.", "The gap in r²SCAN is usually too narrow, unless a real 4f level lies inside it."], "caution": "Some of these results are doubtful; see the notes after them.", "structure": {"cell": {"a": 9.711, "b": 8.047, "c": 6.284, "beta": 126.3}, "sites": [["Sm", "4e", 0, 0.1995, 0.25], ["B", "4e", 0, 0.7796, 0.25], ["B", "8f", 0.2251, 0.4347, 0.0864], ["O", "8f", 0.1051, 0.1104, 0.7092], ["O", "8f", 0.1018, 0.3127, 0.9945], ["O", "8f", 0.2003, 0.4092, 0.503]], "relaxed_in": "r²SCAN", "starting_structure": "a measured one from the Crystallography Open Database"}, "values": {"net_doping_per_cm3": [1e+18, 1e+19, 1e+20, 1e+21], "seebeck_coefficient_microvolt_per_K": {"300 K": [643, 445, 251, 94], "600 K": [736, 538, 342, 159], "900 K": [784, 586, 389, 197]}, "seebeck_coefficient_with_scattering_by_density_of_states_microvolt_per_K": {"300 K": [594, 396, 203, 44], "600 K": [678, 480, 284, 107], "900 K": [732, 534, 337, 151]}, "seebeck_coefficient_by_axis_microvolt_per_K": {"best conducting": {"300 K": [648, 450, 256, 100], "600 K": [743, 545, 348, 166], "900 K": [788, 590, 392, 198]}, "second": {"300 K": [626, 428, 232, 60], "600 K": [695, 497, 299, 108], "900 K": [737, 539, 341, 231]}, "third": {"300 K": [653, 456, 264, 112], "600 K": [760, 562, 366, 183], "900 K": [817, 619, 422, 147]}}, "conductivity_over_relaxation_time_1e18_per_ohm_m_s": {"300 K": [0.013, 0.13, 1.3, 11], "600 K": [0.011, 0.11, 1.1, 9.6], "900 K": [0.0092, 0.092, 0.91, 8.4]}, "conductivity_over_relaxation_time_by_axis_1e18_per_ohm_m_s": {"best conducting": {"300 K": [0.025, 0.25, 2.5, 23], "600 K": [0.022, 0.22, 2.2, 21], "900 K": [0.02, 0.2, 1.9, 18]}, "second": {"300 K": [0.0089, 0.089, 0.86, 5.9], "600 K": [0.006, 0.059, 0.58, 4.3], "900 K": [0.0041, 0.041, 0.4, 3.9]}, "third": {"300 K": [0.0042, 0.042, 0.41, 4.1], "600 K": [0.004, 0.04, 0.4, 3.9], "900 K": [0.0039, 0.039, 0.39, 3.2]}}, "fermi_level_below_the_valence_band_top_eV": {"300 K": [-0.13, -0.07, -0.01, 0.09], "600 K": [-0.32, -0.2, -0.08, 0.07], "900 K": [-0.54, -0.36, -0.18, 0.02]}, "conductivity_mass_in_electron_masses": {"300 K": [2.2, 2.2, 2.2, 2.6], "600 K": [2.6, 2.6, 2.6, 2.9], "900 K": [3.1, 3.1, 3.1, 3.3]}, "seebeck_mass_in_electron_masses": {"300 K": [3.2, 3.2, 3.2, 3.4], "600 K": [3.3, 3.3, 3.3, 3.3], "900 K": [3.2, 3.2, 3.2, 3.1]}, "highest_power_factor_over_relaxation_time_1e10_W_per_m_K2_s": {"300 K": 10, "600 K": 24, "900 K": 33}, "doping_at_that_power_factor_per_cm3": {"300 K": 4e+20, "600 K": 1e+21, "900 K": 1e+21}, "seebeck_coefficient_at_that_power_factor_microvolt_per_K": {"300 K": 142, "600 K": 159, "900 K": 197}, "gap_of_these_bands_eV": 7.45}, "ground_state": {"method": "r²SCAN", "program": "our DFT code", "energy_above_hull_meV_per_atom": 17, "magnetic_order_without_4f_moments": "none"}, "notes_on_the_results": {"notes": ["The bands are r²SCAN's, corrected by a fit to HSE06's own levels at 58 k-points. Near the edges the fit misses a point that is left out of it by about 3 meV, on average.", "The bands have a gap of 7.45 eV, against a gap of 6.29 eV in r²SCAN. The 4f electrons of Sm are held in the core. That leaves out their moments, which would scatter the carriers, and their levels, which may lie in the gap and trap them.", "Within 0.3 eV of their top, the valence bands have maxima at the zone-boundary point k = (0, 1, 0) (one valley) and at the zone-boundary point k = (0, 1, 0) (one valley, 0.22 eV lower). Here k is in the reciprocal axes of the conventional cell. Valleys with a barrier of under 15 meV between them count as one.", "These bands leave out spin–orbit coupling, which our DFT code can't give with the PAW files that we made to hold 4f in the core. It would change the coefficient wherever it splits or moves a band's edge. In VASP's r²SCAN, the bands have a gap of 6.27 eV with it, and a gap of 6.29 eV without.", "The highest power factor is sought among the dopings of 10¹⁷ to 10²¹ per cm³ that give the coefficient the carriers' own sign, and leave the Fermi level within 0.5 eV of the gap. At 600 and 900 K it is still rising at one of those limits.", "The remaining notes are on the crystal's structure and ground state.", "The crystal lies 17 meV per atom above another structure of this formula, one from the Materials Project in space group Pnma."]}, "run_times": {"this_property": ["Our DFT code, r²SCAN single point with band energies, 3 runs (20 atoms, 45 k-points): from 11 s (bands at 68 k-points) to 16 s (bands at 143 k-points) on 16 vCPUs (Intel Xeon), summing to 38 s.", "Our DFT code, r²SCAN single point with band energies, 2 runs (20 atoms, 45 k-points): 9 s (bands at 4 k-points) and 10 s (bands at 10 k-points) on 4 vCPUs (Intel Xeon).", "Gaussian-process model of a hybrid's correction to the bands, 3 runs: 2 to 3 s each on 4 vCPUs (AMD EPYC), summing to 8 s.", "Our DFT code, HSE06 single point with band energies, 2 runs (20 atoms, 3×3×3 k-mesh, light settings): 1.7 min (bands at 20 k-points) and 2.6 min (bands at 28 k-points) on 16 vCPUs (Intel Xeon).", "BoltzTraP2, band interpolation and Boltzmann transport (20 atoms, 13 bands, 306 irreducible k-points): 6 s on 4 vCPUs (AMD EPYC).", "BoltzTraP2, band interpolation and search for valleys (20 atoms, 13 bands, 306 irreducible k-points): 2 s on 4 vCPUs (AMD EPYC).", "Together these used 81 vCPU-minutes."]}}